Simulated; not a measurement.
{"formula": "K3NdAs2S8", "space_group": "C2/c", "property": "effective masses", "method": {"name": "r²SCAN+rVV10 without spin–orbit coupling or phonons, as the bare bands' conductivity masses, averaged over each edge's carriers at 300 K", "program": "Our DFT code and BoltzTraP2 26.3.1", "known_error": "We have no test with 4f electrons in the core, and in our tests against HSE06 with spin–orbit coupling, r²SCAN's mean masses were 8% off for the electrons of 12 semiconductors and 13% off for the holes of nine, which were mostly too light."}, "notes": ["A carrier's mass is the harmonic mean over directions.", "The distance to the next band is the least at one k-point, among the states within 0.1 eV of the edge.", "Real 4f levels, which are left out, can lie within the gap, and then take the place of a band edge.", "Coordinates of k are in the reciprocal axes of the conventional cell.", "The remaining notes are on the crystal's structure and ground state.", "Nd is calculated as trivalent, with its 4f electrons held in the core, so their moment and levels are left out. Its PAW file is pslibrary's, regenerated with an added f projector that was set by agreement with VASP.", "The gap in r²SCAN+rVV10 is typically 20 to 30% too narrow, by our tests."], "structure": {"cell": {"a": 10.399, "b": 18.656, "c": 8.76, "beta": 116.27}, "sites": [["K", "4a", 0, 0, 0], ["K", "4e", 0, 0.2364, 0.25], ["K", "4e", 0, 0.4965, 0.25], ["Nd", "4e", 0, 0.7433, 0.25], ["As", "8f", 0.2189, 0.379, 0.1067], ["S", "8f", 0.0109, 0.3587, 0.5123], ["S", "8f", 0.1854, 0.1749, 0.6475], ["S", "8f", 0.2006, 0.1701, 0.0607], ["S", "8f", 0.2451, 0.0084, 0.8708]], "relaxed_in": "r²SCAN+rVV10", "starting_structure": "a measured one from the Crystallography Open Database"}, "values": {"electron_mass_mₑ": 0.98, "electron_masses_by_direction_mₑ": {"at 12° from [101]": 0.8, "along [10−1]": 0.99, "along b": 1.2}, "electron_density_of_states_mass_mₑ": 0.89, "effective_density_of_conduction_states_at_300_K_per_cm3": 2.1e+19, "conduction_bottom_at": "Γ", "distance_to_the_next_conduction_band_eV": 0.37, "hole_mass_mₑ": 1.4, "hole_masses_by_direction_mₑ": {"at 8° from the normal to the bc plane": 0.99, "along b": 1.1, "at 8° from c": 4.7}, "hole_density_of_states_mass_mₑ": 1.5, "effective_density_of_valence_states_at_300_K_per_cm3": 4.7e+19, "valence_top_at": "zone-boundary point k = (0, 1, 0)", "distance_to_the_next_valence_band_eV": 0.16}, "ground_state": {"method": "r²SCAN+rVV10", "program": "our DFT code", "energy_above_hull_meV_per_atom": 0, "magnetic_order_without_4f_moments": "none"}, "run_times": {"this_property": ["Our DFT code, r²SCAN+rVV10 single point with band energies, 5 runs (28 atoms, 16 k-points): from 18 s (bands at 27 k-points) to 79 s (bands at 320 k-points) on 16 vCPUs (AMD EPYC), summing to 4.5 min.", "BoltzTraP2, band interpolation and Boltzmann transport (28 atoms, 8 bands, 400 irreducible k-points): 4 s on 4 vCPUs (Intel Xeon).", "Together these used 71 vCPU-minutes."]}}